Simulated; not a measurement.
{"formula": "PbCuScSeS2", "space_group": "Cmcm", "property": "refractive index and optical absorption", "method": {"name": "r²SCAN by independent particles, moved to HSE06's gap, without excitons, local fields, phonons or spin–orbit coupling", "program": "dft", "known_error": "In our tests on 54 crystals with direct gaps over 1.2 eV, it missed the refractive index measured below the gap by 3% on average, while Abbe numbers were about a quarter too high, and absorption near the edge was often only half the measured."}, "notes": ["If p, d or f levels of Pb form a band edge, spin–orbit coupling mixes them, which can brighten a weak or forbidden transition, though not one that parity forbids, and can shrink the spread between polarisations.", "The onsets share the error of HSE06's gap. In our tests on 56 compounds of Tl, Pb or Bi, HSE06 without spin–orbit coupling missed the measured gap by 0.5 eV on average, and was usually too wide.", "Coordinates of k are in the reciprocal axes of the conventional cell.", "The remaining notes are on the crystal's structure and ground state.", "r²SCAN puts Cu's and Ag's filled d levels too high, so such a compound's gap is typically 0.6 to 1.1 eV too narrow, and can close.", "With spin–orbit coupling a gap in r²SCAN is usually too narrow, so it needn't be nearer the real one than the gap without."], "caution": "Some of these results are doubtful; see the notes after them.", "structure": {"cell": {"a": 3.835, "b": 13.128, "c": 10.079}, "sites": [["Pb", "4c", 0, 0.2353, 0.25], ["Cu", "4c", 0, 0.5355, 0.25], ["Sc", "4a", 0, 0, 0], ["Se", "4c", 0, 0.9183, 0.25], ["S", "8f", 0, 0.3714, 0.5595]], "relaxed_in": "r²SCAN", "starting_structure": "a calculated one from the Open Quantum Materials Database"}, "values": {"refractive_index_at_long_wavelengths": 3.06, "electronic_permittivity": 9.39, "refractive_index_at_589_nm": 3.55, "refractive_index_at_589_nm_by_polarisation": {"along a": 3.65, "along b": 3.46, "along c": 3.52}, "birefringence_at_long_wavelengths": 0.095, "birefringence_at_589_nm": 0.186, "abbe_number": null, "onset_of_direct_absorption_at_1_per_μm_eV": 2.16, "onset_above_band_gap_eV": 0.64, "onset_of_direct_absorption_at_10_per_μm_eV": 2.77, "direct_absorption_at_589_nm_per_μm": 0.8, "efficiency_of_an_ideal_solar_cell_0.5_μm_thick_by_direct_absorption_percent": 12.7}, "ground_state": {"method": "r²SCAN", "program": "dft", "energy_above_hull_meV_per_atom": 64, "magnetic_order": "none"}, "notes_on_the_results": {"notes": ["Every transition is moved up by 0.63 eV, which makes the least direct gap 2.02 eV, as in HSE06. The band gap in HSE06 is 1.52 eV, and without phonons nothing is absorbed between the two.", "The transition across r²SCAN's least direct gap, at the zone-boundary point k = (0, 1, 0), is weak: its Kane energy 2|p|²/m is 0.41 eV, as a mean over polarisations (1.2 along a, 0.00 along b and 0.00 along c). The first transition at that point whose mean Kane energy is 1 eV or more lies 0.83 eV higher.", "Some polarisation reaches 1 per μm at 2.04 eV, and at 2.37 eV all of them do, a spread of 0.33 eV. By axis, it is first reached at 2.04 eV along a, 2.37 eV along b and 2.28 eV along c.", "Up to 9 eV, the mean ε₂, smoothed by 0.1 eV, has a peak of 16 at 3.3 eV.", "Light of 589 nm lies above the direct gap, so the index there is the real part of a complex one, which we haven't tested and which can change fast with the wavelength. The mean index rises by 0.5400 from 656 to 486 nm, for an Abbe number of 4.7, which doesn't count, since the crystal absorbs at or near those wavelengths.", "Sunlight (AM1.5G) offers 28.4 mA/cm² above the band gap of 1.52 eV, of which a film 500 nm thick on a mirror, with no reflection at its front, absorbs 11.5 by direct transitions. With only the radiative loss of a perfect absorber with that gap, a film's efficiency would be 12.7%. With so indirect a gap a real film also absorbs with a phonon's help, as silicon does, and could be far more efficient.", "Spin–orbit coupling, which is left out, narrows the least direct gap by 0.13 eV, and may move the onsets by as much."]}, "run_times": {"this_property": ["HSE06 single point with band energies (12 atoms, 81 k-points, bands at 7 k-points): 59 s on 16 vCPUs (Intel Xeon).", "r²SCAN single point with independent-particle optics (12 atoms, 144 k-points, 131 bands, k·p interpolation between the k-points): 66 s on 4 vCPUs (Intel Xeon).", "r²SCAN single point with independent-particle optics (12 atoms, 144 k-points, 1 k-point for the optics, 28 empty bands): 30 s on 4 vCPUs (Intel Xeon).", "Together these used 22 vCPU-minutes."]}}